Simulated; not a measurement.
{"formula": "Y12Co5In", "space_group": "Immm", "property": "Bader charges", "method": {"name": "r²SCAN, with Bader's analysis of the density", "program": "our DFT code", "known_error": "In our tests on over 100 crystals, our DFT code's and VASP's mean charges of an element differed by 0.01 e in the median, and by about 0.3 e at most, in perchlorates, where our DFT code's match a calculation with all the electrons."}, "notes": ["Sites are numbered by element in the order of the structure's list, and are given only where an element's atoms differ by 0.05 e or more.", "A Bader charge is not an oxidation state: in a salt it's usually smaller, and in an alloy it also counts how the atoms share the space.", "Our own script averages the atoms' charges, and gives any maximum of the density on a bond between two like atoms of a non-metal or metalloid to those atoms.", "Electrons between the atoms, as in an electride, count as an atom's unless the density has a maximum there.", "The remaining notes are on the crystal's structure and ground state.", "r²SCAN can give a metal moments that are too large, or that the real one lacks, and can choose the wrong order."], "caution": "Some of these results are doubtful; see the notes after them.", "structure": {"cell": {"a": 9.538, "b": 9.46, "c": 9.941}, "sites": [["Y", "8l", 0, 0.3012, 0.316], ["Y", "8m", 0.1956, 0, 0.2144], ["Y", "8n", 0.1831, 0.2878, 0], ["Co", "2a", 0, 0, 0], ["Co", "4e", 0.3826, 0, 0], ["Co", "4j", 0.5, 0, 0.3916], ["In", "2c", 0.5, 0.5, 0]], "relaxed_in": "r²SCAN", "starting_structure": "a calculated one from the Alexandria database"}, "values": {"mean_charges_e": {"Y": null, "Co": -2.05, "In": -2.47}, "charges_of_unlike_sites_e": {"Co1": -2.5, "Co2": -1.92, "Co3": -1.95}, "mean_basin_volumes_Å3": {"Y": 20.6, "Co": 28.3, "In": 46.7}, "electrons_outside_the_atoms_per_formula_unit": null}, "ground_state": {"method": "r²SCAN", "program": "our DFT code", "energy_above_hull_meV_per_atom": 0, "magnetic_order": "antiferromagnetic"}, "notes_on_the_results": {"notes": ["The density has maxima away from the nuclei, whose 1.30 electrons per formula unit belong to no atom.", "Some are so faint that a small change of the density could remove them. Y has +1.17 e with them and about +1.06 without, so its charge is not settled.", "The basins leave out 3% of the cell, where the density is under 0.001 electrons per bohr³ or belongs to no atom."]}, "run_times": {"this_property": ["Our DFT code, r²SCAN single point with Bader charges (36 atoms, 96 k-points, spin-polarised): 5.9 min on 16 vCPUs (AMD EPYC)."]}}